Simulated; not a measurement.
{"material": "amorphous SiO₂/largely crystalline HfO₂ with an oxide layer of 75% Nb and 25% B", "family": "dipole layers between amorphous silica and largely crystalline hafnia", "design": {"dopant": "Nb", "codopant": "B", "share": 25}, "added_cations_1e14_per_cm2": {"B": 1.81, "Nb": 5.44}, "method": "Learned potentials made this structure. NEP89 quenched the two films, and PET-MAD relaxed them, and then, with every mass set to 25 u, melted the middle of the stack at 5000 K, held it at 3200 K for 4.5 ps, cooled it to 1400 K in 9 ps and then to 100 K, and relaxed it. r²SCAN at 500 eV (PAW, Γ point, dipole correction) then relaxed it for up to 12 steps, towards 0.12 eV/Å. Atoms tagged 0 stayed where the potentials put them, and those tagged 2 moved as one body. The undoped stacks' and crystalline oxides' values were calculated beforehand in the DFT code, with the same PAW files. A threshold shift is the vacuum step of a blank, which is the same stack with a layer of HfO₂, less this stack's.", "check_against_measurements": "This method missed its check: for six elements, differences between mean shifts were 0.32 V off, where 0.25 was allowed and predicting no change gives 0.44. That supports a large change's direction, and not its size. The other quantities are unchecked. No measured shift was compared for B. No measured shift was compared for Nb.", "limits": "There is no silicon channel, gate metal or fixed charge, and the layer was put at the interface by hand. The potentials have no explicit long-range electrostatics. PET-MAD's energies favour large dipoles more than r²SCAN's do, so it probably exaggerates differences between layers. The slab's free faces can set its gap. The melt's height is fixed by an assumed volume for each oxide, which the added thickness mostly repeats.", "note": "This is one small glass. Its step scatters from glass to glass by 0.6 to 1.2 V, depending on the layer, so only the mean of many is a prediction. A state's shares are as the DFT code divides it among the atoms, and another division would give other shares.", "zero_of_the_shifts": "The blank only adds HfO₂ to HfO₂, which should shift nothing, yet its vacuum step lies 0.26 ± 0.05 V from that of the stack with no layer, for an unknown cause. So the zero of these shifts is unsure by about that much, and those from the blank were mostly more negative than the measured ones. This layer's mean shift is negative from the blank and positive from the stack with no layer, so the calculation doesn't show which way it moves a threshold.", "threshold_shift_of_all_cells_V": {"mean": -0.247, "standard_error": 0.063, "cells": 122, "mean_from_the_stack_with_no_layer": 0.011}, "r2SCAN": {"vacuum_step_hafnia_less_silica_eV": -1.317, "slab_gap_eV": 3.354, "highest_filled_state_shares": {"O": 0.95, "Si": 0.0, "Hf": 0.05, "Nb": 0.0, "B": 0.0}, "lowest_empty_state_shares": {"O": 0.33, "Si": 0.0, "Hf": 0.05, "Nb": 0.6, "B": 0.01}, "threshold_shift_V": 0.351, "largest_force_left_eV_per_angstrom": 0.414, "dopants": {"B": {"effective_coordination_number": 2.97, "oxygen_bond_angstrom": 1.377, "share_of_its_oxygens_on_Si": 0.5, "share_of_its_oxygens_on_Hf": 0.0}, "Nb": {"effective_coordination_number": 4.86, "oxygen_bond_angstrom": 1.941, "share_of_its_oxygens_on_Si": 0.15, "share_of_its_oxygens_on_Hf": 0.67}}, "Si_O_Si_bridges": 41, "oxygens_on_one_Si": 15, "O_O_bonds": 0}, "HSE06_on_that_structure": {"vacuum_step_hafnia_less_silica_eV": -1.397, "slab_gap_eV": 4.443}, "structure_from_the_learned_potentials": {"cell_angstrom": [10.5, 10.5, 29.0], "elements": "O Si Si Si O O O Si O O O O O O O Si O O Si Si O O Si O O Si O O Si O Si O Si O Si O O O Si O O O O O Si Si O O O Si O O O O Si O O Si O O O O O Si O Si O Si Si Si O O O O Hf O O O Hf Hf O Hf O Hf Hf O O Hf O O O O Hf O O O O Hf Hf O O O Hf O O Hf O O O O Hf O Hf Hf O O Hf Hf Hf O O O O O O O O O Hf O O Hf Hf Hf Hf O O O O Hf O O O O Nb O O O O O Nb O O O O O B Nb O O O Nb Nb O B O Nb O O O", "tags": "00010101100101010011101101110001011110000001000010010101011110101100010112121211111222221212111212222222112122211212121121221211112122121122211111111111111111111111111111", "positions_angstrom": [[7.743, 0.365, 5.34], [9.655, 6.299, 7.958], [7.18, 1.645, 6.215], [9.343, 6.124, 10.963], [1.966, 5.513, 5.542], [2.964, 3.945, 9.598], [10.245, 7.582, 7.173], [2.17, 9.241, 10.102], [1.925, 0.282, 10.604], [6.762, 8.245, 5.145], [7.498, 1.3, 7.793], [9.715, 0.174, 10.165], [8.402, 5.485, 7.308], [3.518, 9.704, 15.744], [0.429, 5.288, 7.88], [8.353, 10.276, 10.955], [3.124, 0.401, 6.566], [3.268, 7.054, 7.304], [0.297, 9.351, 20.035], [3.221, 4.303, 11.184], [6.77, 3.586, 13.264], [9.973, 4.476, 5.588], [5.315, 2.875, 13.154], [4.512, 3.167, 14.597], [5.882, 6.712, 7.133], [4.385, 7.151, 10.815], [9.752, 8.403, 14.524], [7.19, 10.032, 9.862], [1.796, 0.036, 7.436], [5.55, 1.588, 6.015], [4.544, 6.226, 7.891], [9.144, 1.848, 15.244], [3.195, 3.532, 7.982], [9.384, 6.765, 9.472], [0.298, 3.596, 11.68], [0.418, 2.407, 10.616], [8.295, 8.803, 11.731], [1.057, 1.199, 8.33], [6.973, 10.341, 8.342], [4.412, 6.795, 5.006], [4.245, 4.676, 7.508], [9.366, 8.758, 5.154], [4.045, 2.17, 8.091], [4.367, 3.359, 11.924], [7.913, 9.271, 5.734], [8.308, 4.665, 5.911], [7.144, 5.593, 5.107], [2.264, 9.379, 8.482], [7.78, 6.218, 11.396], [2.872, 6.86, 5.726], [5.365, 10.351, 7.984], [4.84, 6.539, 9.406], [7.734, 9.245, 7.383], [3.449, 8.449, 10.642], [6.051, 6.814, 5.521], [1.812, 4.112, 11.966], [7.751, 3.126, 5.885], [5.876, 7.13, 14.7], [10.151, 10.367, 13.028], [8.949, 5.57, 14.436], [3.666, 5.857, 11.491], [1.903, 3.441, 6.97], [9.879, 4.633, 10.845], [0.908, 4.65, 6.448], [0.877, 8.529, 10.768], [7.193, 7.572, 12.044], [0.64, 10.018, 6.465], [0.274, 8.526, 5.974], [4.538, 0.976, 7.133], [0.628, 1.016, 9.92], [1.712, 7.989, 5.336], [7.729, 0.939, 11.902], [5.99, 5.63, 15.321], [2.183, 5.774, 22.173], [8.493, 3.658, 14.236], [10.156, 2.279, 21.966], [3.493, 7.008, 16.928], [2.184, 9.275, 22.176], [5.772, 2.312, 19.769], [4.952, 5.921, 19.868], [5.904, 0.423, 20.411], [9.908, 5.781, 19.791], [0.514, 0.494, 20.393], [3.649, 9.273, 23.573], [6.314, 0.53, 22.471], [7.429, 2.282, 22.174], [4.901, 5.78, 21.989], [6.314, 7.528, 22.472], [0.991, 3.618, 20.052], [4.944, 0.527, 23.946], [6.152, 8.262, 15.849], [7.759, 4.03, 23.99], [9.721, 2.294, 19.833], [0.597, 5.884, 18.102], [8.945, 4.074, 19.927], [7.426, 9.28, 22.176], [4.003, 10.098, 18.192], [3.649, 2.273, 23.573], [8.906, 2.278, 23.554], [10.198, 7.529, 23.921], [7.758, 0.531, 23.989], [10.154, 5.778, 21.966], [3.648, 5.774, 23.571], [4.901, 9.279, 21.99], [0.648, 7.648, 20.332], [2.084, 10.228, 17.207], [2.501, 7.523, 23.99], [4.382, 7.296, 14.162], [2.501, 4.024, 23.989], [4.944, 7.525, 23.946], [1.069, 0.524, 22.454], [0.615, 0.35, 15.734], [2.16, 7.22, 18.37], [1.069, 4.023, 22.451], [10.306, 4.085, 16.009], [2.501, 0.523, 23.994], [2.721, 7.701, 15.191], [8.906, 5.777, 23.554], [2.475, 3.475, 18.707], [5.993, 2.736, 17.817], [10.199, 4.025, 23.922], [8.457, 6.89, 19.29], [10.196, 0.528, 23.922], [4.944, 4.027, 23.948], [6.087, 7.539, 20.381], [4.902, 2.28, 21.99], [1.613, 9.326, 18.958], [9.022, 7.172, 16.719], [4.992, 9.182, 19.868], [3.161, 5.296, 19.126], [2.184, 2.272, 22.176], [8.235, 8.417, 18.038], [1.068, 7.525, 22.452], [8.905, 9.278, 23.554], [7.825, 1.706, 17.125], [7.428, 5.779, 22.174], [1.283, 6.287, 15.018], [5.831, 5.492, 18.041], [7.759, 7.528, 23.988], [6.314, 4.029, 22.472], [10.154, 9.278, 21.966], [6.095, 0.733, 16.308], [9.845, 2.162, 17.742], [5.708, 1.279, 13.137], [9.288, 10.147, 14.806], [7.042, 7.419, 13.631], [3.694, 3.817, 16.664], [6.01, 4.183, 20.396], [1.846, 8.525, 13.469], [1.401, 8.404, 16.708], [0.488, 2.281, 16.097], [1.805, 1.823, 17.528], [7.437, 3.521, 16.081], [3.655, 7.66, 19.736], [2.14, 2.821, 15.141], [5.705, 7.789, 11.491], [3.39, 3.245, 15.419], [5.236, 9.715, 16.67], [3.822, 2.412, 19.456], [10.152, 6.818, 12.184], [10.019, 3.227, 13.036], [10.135, 6.017, 15.778], [5.706, 4.331, 16.672], [6.311, 9.094, 18.271], [6.969, 0.728, 13.032], [7.528, 10.472, 14.028], [0.279, 8.582, 12.607], [7.855, 1.675, 19.172], [9.442, 9.417, 19.168], [8.509, 10.168, 16.653]]}, "structure_after_r2SCAN": {"cell_angstrom": [10.5, 10.5, 29.0], "elements": "O Si Si Si O O O Si O O O O O O O Si O O Si Si O O Si O O Si O O Si O Si O Si O Si O O O Si O O O O O Si Si O O O Si O O O O Si O O Si O O O O O Si O Si O Si Si Si O O O O Hf O O O Hf Hf O Hf O Hf Hf O O Hf O O O O Hf O O O O Hf Hf O O O Hf O O Hf O O O O Hf O Hf Hf O O Hf Hf Hf O O O O O O O O O Hf O O Hf Hf Hf Hf O O O O Hf O O O O Nb O O O O O Nb O O O O O B Nb O O O Nb Nb O B O Nb O O O", "tags": "00010101100101010011101101110001011110000001000010010101011110101100010112121211111222221212111212222222112122211212121121221211112122121122211111111111111111111111111111", "positions_angstrom": [[7.743, 0.365, 5.34], [9.655, 6.299, 7.958], [7.18, 1.645, 6.215], [9.302, 6.078, 10.93], [1.966, 5.513, 5.542], [2.928, 3.957, 9.581], [10.245, 7.582, 7.173], [2.172, 9.213, 10.092], [1.892, 0.237, 10.615], [6.762, 8.245, 5.145], [7.498, 1.3, 7.793], [9.708, 0.116, 10.12], [8.402, 5.485, 7.308], [3.312, 9.78, 15.666], [0.429, 5.288, 7.88], [8.356, 10.237, 10.936], [3.124, 0.401, 6.566], [3.268, 7.054, 7.304], [0.039, 9.259, 19.9], [3.167, 4.305, 11.164], [6.692, 3.63, 13.151], [9.973, 4.476, 5.588], [5.273, 2.853, 13.071], [4.467, 3.119, 14.528], [5.882, 6.712, 7.133], [4.379, 7.134, 10.821], [9.775, 8.339, 14.406], [7.174, 10.013, 9.859], [1.796, 0.036, 7.436], [5.55, 1.588, 6.015], [4.544, 6.226, 7.891], [9.098, 1.83, 15.107], [3.195, 3.532, 7.982], [9.36, 6.761, 9.464], [0.25, 3.576, 11.651], [0.385, 2.353, 10.634], [8.272, 8.754, 11.696], [1.057, 1.199, 8.33], [6.973, 10.341, 8.342], [4.412, 6.795, 5.006], [4.245, 4.676, 7.508], [9.366, 8.758, 5.154], [4.045, 2.17, 8.091], [4.294, 3.328, 11.871], [7.913, 9.271, 5.734], [8.308, 4.665, 5.911], [7.144, 5.593, 5.107], [2.264, 9.379, 8.482], [7.743, 6.168, 11.377], [2.872, 6.86, 5.726], [5.365, 10.351, 7.984], [4.841, 6.528, 9.413], [7.734, 9.245, 7.383], [3.467, 8.446, 10.634], [6.051, 6.814, 5.521], [1.75, 4.131, 11.932], [7.751, 3.126, 5.885], [6.081, 7.095, 14.824], [10.132, 10.293, 12.914], [9.066, 5.392, 14.673], [3.632, 5.854, 11.5], [1.903, 3.441, 6.97], [9.825, 4.583, 10.783], [0.908, 4.65, 6.448], [0.89, 8.445, 10.71], [7.193, 7.522, 12.057], [0.64, 10.018, 6.465], [0.274, 8.526, 5.974], [4.538, 0.976, 7.133], [0.611, 0.979, 9.912], [1.712, 7.989, 5.336], [7.745, 0.924, 11.859], [5.944, 5.521, 15.202], [1.964, 5.687, 22.036], [8.389, 3.627, 14.165], [9.937, 2.192, 21.83], [3.648, 7.428, 16.99], [1.965, 9.188, 22.039], [5.521, 2.233, 19.593], [4.791, 5.83, 19.739], [5.663, 0.373, 20.284], [9.736, 5.666, 19.652], [0.263, 0.402, 20.256], [3.431, 9.186, 23.436], [6.095, 0.443, 22.335], [7.21, 2.194, 22.037], [4.682, 5.692, 21.852], [6.095, 7.441, 22.335], [0.78, 3.629, 19.908], [4.726, 0.44, 23.809], [6.511, 8.001, 16.117], [7.541, 3.943, 23.853], [9.5, 2.197, 19.675], [0.511, 5.849, 17.964], [8.743, 3.986, 19.763], [7.208, 9.193, 22.04], [3.839, 10.015, 18.105], [3.43, 2.186, 23.437], [8.687, 2.191, 23.417], [9.98, 7.442, 23.784], [7.539, 0.444, 23.852], [9.936, 5.69, 21.83], [3.43, 5.686, 23.434], [4.682, 9.192, 21.853], [0.434, 7.555, 20.192], [1.937, 10.188, 17.134], [2.282, 7.436, 23.853], [4.616, 7.688, 14.443], [2.283, 3.936, 23.852], [4.726, 7.438, 23.81], [0.851, 0.436, 22.318], [0.507, 0.22, 15.644], [2.091, 7.234, 18.316], [0.851, 3.936, 22.315], [10.589, 4.025, 16.212], [2.282, 0.436, 23.858], [2.711, 7.764, 15.118], [8.687, 5.69, 23.417], [2.216, 3.513, 18.505], [5.755, 2.526, 17.6], [9.981, 3.938, 23.785], [8.276, 6.702, 19.036], [9.978, 0.441, 23.785], [4.726, 3.94, 23.811], [5.905, 7.427, 20.24], [4.683, 2.193, 21.854], [1.395, 9.254, 18.854], [9.153, 7.232, 16.604], [4.796, 9.113, 19.758], [3.002, 5.319, 18.878], [1.965, 2.185, 22.039], [8.016, 8.268, 17.833], [0.85, 7.437, 22.315], [8.686, 9.191, 23.417], [7.658, 1.523, 16.997], [7.21, 5.692, 22.038], [1.482, 6.167, 15.032], [5.628, 5.29, 17.889], [7.541, 7.441, 23.852], [6.095, 3.942, 22.336], [9.936, 9.191, 21.83], [5.958, 0.353, 16.239], [9.675, 1.987, 17.617], [5.712, 1.279, 13.065], [9.272, 10.062, 14.735], [7.154, 7.35, 13.653], [3.51, 3.783, 16.499], [5.817, 4.083, 20.253], [1.887, 8.464, 13.374], [1.321, 8.271, 16.595], [0.394, 2.215, 15.974], [1.678, 1.754, 17.421], [7.314, 3.345, 15.963], [3.442, 7.588, 19.781], [2.086, 2.598, 14.962], [5.677, 7.728, 11.574], [3.273, 3.136, 15.278], [5.031, 9.368, 16.582], [3.582, 2.518, 19.303], [10.118, 6.762, 12.15], [9.968, 3.238, 13.012], [10.334, 6.018, 15.9], [5.552, 4.156, 16.505], [6.13, 9.033, 18.248], [6.962, 0.7, 12.973], [7.498, 10.427, 13.961], [0.282, 8.524, 12.544], [7.638, 1.591, 19.03], [9.181, 9.275, 19.048], [8.453, 10.091, 16.525]]}, "run_times": ["melt and quench of 2 cells with the learned potential PET-MAD, 64 runs (170 atoms): 2,084 to 5,626 s each on 4 vCPUs (AMD EPYC, Intel Xeon).", "r²SCAN relaxation, 126 runs (170 atoms): 123 to 1,141 s each on 16 vCPUs (AMD EPYC, Intel Xeon).", "HSE06 single point, 4 runs (170 atoms): 560 to 1,243 s each on 16 vCPUs (Intel Xeon)."]}